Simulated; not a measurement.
{"step": "CH2CH* → C2H2* + H*", "face": "C49-TiSi₂(021)", "about": "Part of a network of reactions for the thermal atomic layer deposition of TiSi2 on itself. The slab was cut from the crystal at rev-vdW-DF2's lattice (a = 3.537, b = 13.585, c = 3.572 Å), and is 8.6 Å thick, with its lowest 56% of atoms held and Si outermost. In rev-vdW-DF2 it had the lowest surface energy, by only 0.1%, of 34 endings of 9 low-index faces that aren't polar, each in its smallest cell, at chemical potentials midway between those of the film's equilibria with its two neighbouring solids. In rev-vdW-DF2's tests of this slab with Cl, CO and an adatom, a finer k-mesh than the energies' moved an energy of adsorption by up to 0.010 eV (0.7%), a wider cell (where the site was the same) by 0.01 eV (0.8%), and more held layers by 0.04 eV (3.3%), where the percentages are of those energies' mean size. By rev-vdW-DF2's static energies this ending would take up more Si even at the film's Si-poor limit, so a lone fragment here binds to a face that would probably be partly covered. The solid TiSi2 of a cycle's reactions is the usual form, against which this one's static energy is -0.015 eV an atom in rev-vdW-DF2. The film is taken to be this form of the crystal, though it may grow in another, or be amorphous.", "method": "Plane-wave PAW DFT in our DFT code. rev-vdW-DF2 made the structures and vibrations, from starts that learned potentials proposed, and r²SCAN+rVV10, optB88-vdW and RPBE are single points on those structures. optB88-vdW is close kin to rev-vdW-DF2, so their agreement shows little, and RPBE has no dispersion, so it binds large fragments too weakly. A star marks what is adsorbed. Each fragment is alone in its cell on a clean face, where a film that grows is crowded and rough. Energies are electronic, with no zero-point energy unless they say so. The slab is Ti30Si60, with its lowest 50 atoms held, in a cell of 1.36 nm² by 25 Å, with a dipole correction. Its k-mesh is 2×2 shifted for structures and 3×3 for energies, which are extrapolated from a Gaussian smearing of 0.2 eV. Each energy had a search for lower electronic states. rev-vdW-DF2's also tested for a magnet, and the other methods have spin only where it found one. Wavenumbers are with the slab held still, so by the reduced mass the stretch of a bond to one of its atoms is too low, by up to about half where that atom is much the lighter. Reactants and products are each at their lowest found, and apart, from runs that aren't among those timed here. Atoms count as bonded within 1.22 times the sum of their covalent radii plus 0.1 Å, and hollows of different stacking aren't told apart.", "search": "The learned potential PET-MAD began 18 scans and 40 guesses with the bonds half made, and refined the lowest, which it also tried at 24 other places. Another learned potential climbed from 32 copies of the lowest tops. DFT tried 2 of the lowest paths, and a lower one may exist. Moves between sites and conformers are taken to be faster than the step. One calculator jumped between all these structures, which is the likely cause of any warning on its trajectory's energy.", "known_errors": ["Against 15 barriers of small molecules on Ru, Rh, Ir and NiAl, derived from measurements (three are those of functionals that match molecular beams, one of them RPBE), the mean absolute error was 0.41 eV (46% of the mean size) in rev-vdW-DF2, 0.50 (55%) in r²SCAN+rVV10, 0.35 (39%) in optB88-vdW and 0.16 (18%) in RPBE. On average rev-vdW-DF2 put the 7 from the gas 0.56 eV (77%) too low, the 5 splittings on the surface 0.29 eV (31%) too low and the 3 recombinations 0.28 eV (22%) too high. In rev-vdW-DF2, 29 differences between them of over 0.2 eV (0.87 on average) were 58% off, and 86% had the right sign. So rev-vdW-DF2 missed our pass mark (0.2 eV and 25%, with differences under 50% off and 85% right in sign). RPBE met it. Trends between faces are barely tested. No measured case had a halogen, a precursor or a large ligand, or was on Mo or a silicide.", "A random 162 steps were searched again on PET-MAD alone, about three times as hard and from another seed. In rev-vdW-DF2 its top was over 0.1 eV lower (about 14% of a typical barrier) in 24, and that much higher in 11. Only 10 of the lower ones were converged saddles that lead to the products, and those were at most 0.5 eV lower.", "As a test of the program alone, VASP made r²SCAN+rVV10 single points on the same structures for 1099 steps of smaller fragments without spin. Its barriers differed from our DFT code's by a mean 0.004 eV (0.6% of their mean size), and by at most 0.03."], "outcome": "The top is a saddle that was converged on DFT's forces, with a negative curvature along its mode. DFT relaxations from its two sides gave the structures before and after it. Those could stop at 0.05 eV/Å, so either may be a shelf and no true minimum.", "top_above_the_reactants_eV": {"rev-vdW-DF2": 0.74, "r²SCAN+rVV10": 0.78, "optB88-vdW": 0.84, "RPBE": 0.9, "range": "0.16 eV, 20% of their mean size (0.10 eV without RPBE)"}, "reaction_energy_eV": {"rev-vdW-DF2": 0.15, "r²SCAN+rVV10": 0.08, "optB88-vdW": 0.19, "RPBE": 0.23, "range": "0.15 eV, 92% of their mean size (0.11 eV without RPBE)", "signs": "agree"}, "rates": {"about": "By transition-state theory, at kT/h over the highest in free energy of the top and the two sides, with no tunnelling, diffusion or count of equivalent paths. Where two fragments meet, a constant is per site, and is to be multiplied by both coverages. The adsorbate's atoms vibrate harmonically on a rigid slab, with imaginary modes and those under 50 cm⁻¹ raised to that, which understates the entropy of what is loosely bound.", "°C": [200, 300, 400], "forward": {"rev-vdW-DF2_zero_point_change_to_the_top_eV": -0.2, "rev-vdW-DF2_prefactor_over_the_top_at_300_°C_per_s": "2.9e+12", "log10_rate_constant_per_s": {"rev-vdW-DF2": [6.6, 7.7, 8.4], "r²SCAN+rVV10": [6.2, 7.4, 8.2], "optB88-vdW": [5.6, 6.8, 7.7], "RPBE": [4.9, 6.3, 7.2], "range": [1.7, 1.4, 1.2], "range_without_RPBE": [1.0, 0.9, 0.7]}}, "backward": {"rev-vdW-DF2_zero_point_change_to_the_top_eV": -0.08, "rev-vdW-DF2_prefactor_over_the_top_at_300_°C_per_s": "8.3e+12", "log10_rate_constant_per_s": {"rev-vdW-DF2": [7.4, 8.4, 9.1], "r²SCAN+rVV10": [6.2, 7.4, 8.3], "optB88-vdW": [6.8, 7.9, 8.7], "RPBE": [6.5, 7.7, 8.5], "range": [1.2, 1.0, 0.8], "range_without_RPBE": [1.2, 1.0, 0.8]}}}, "in_rev-vdW-DF2": {"apart": {"CH2CH*": "C to 1 Si and 1 Ti; C to 1 Ti", "C2H2*": "C to 1 Si and 1 Ti (×2)", "H*": "H to 1 Si"}, "along_the_path": {"before": {"eV_against_the_top_on_the_structures_mesh": -0.72, "parting_C3–H5_Å": 1.09, "bonded": "C to 1 Si and 1 Ti; C to 1 Ti"}, "top": {"eV_against_the_top_on_the_structures_mesh": 0.0, "parting_C3–H5_Å": 1.62, "bonded": "C to 1 Si and 1 Ti; C to 1 Si and 2 Ti; H to 1 Si and 1 Ti"}, "after": {"eV_against_the_top_on_the_structures_mesh": -0.21, "parting_C3–H5_Å": 2.44, "bonded": "C to 1 Si and 1 Ti; C to 1 Si and 2 Ti; H to 1 Si"}}, "at_the_top": {"bonds_to_the_slab_Å": {"C1–Si(s)": [1.87], "C1–Ti(s)": [2.2], "C3–Si(s)": [2.08], "C3–Ti(s)": [2.38, 2.44], "H5–Si(s)": [1.77], "H5–Ti(s)": [1.93]}, "own_bonds_Å": {"C1–H2": 1.1, "C1–C3": 1.48, "C3–H4": 1.11}, "bader_charge_e": -1.88, "bader_charges_e": {"C1": -0.95, "H2": 0.05, "C3": -0.77, "H4": 0.06, "H5": -0.27}, "work_function_eV": {"clean": 4.95, "with_it": 4.62}, "d_band_centre_of_the_bonded_atoms_when_clean_eV": 1.01, "largest_move_of_a_slab_atom_Å": 0.18, "wavenumbers_cm-1": "887i 251 321 406 468 561 671 754 939 1013 1057 1177 1258 2898 3013", "structure_Å": "C1 0.00 0.00 0.77; H2 0.49 -0.32 1.70; C3 -0.29 1.45 0.67; H4 -0.26 1.90 1.69; H5 -1.89 1.49 0.44; Ti(s) 1.11 0.56 -1.04; Si(s) -0.67 -1.36 -0.33; Ti(s) -1.52 2.71 -1.01; Si(s) 0.96 2.98 0.02; Si(s) -3.29 0.80 -0.41"}}, "run_times": ["a search for a fragment's poses with the learned potential PET-MAD (95 atoms): 152 s on 16 vCPUs (Intel Xeon).", "a search for a step's saddles with the learned potential PET-MAD (95 atoms): 761 s on 16 vCPUs (AMD EPYC).", "rev-vdW-DF2 search for a saddle and its ends in our DFT code, with the learned potential PET-MAD choosing the steps (95 atoms): 1,051 s on 16 vCPUs (Intel Xeon).", "rev-vdW-DF2 relaxation of a slab in our DFT code (90 atoms): 52 s on 16 vCPUs (Intel Xeon).", "rev-vdW-DF2 single point on a slab in our DFT code, with a search for lower electronic states, 3 runs (90 to 95 atoms): 31 to 283 s each on 16 vCPUs (AMD EPYC, Intel Xeon).", "r²SCAN+rVV10 single point on a slab in our DFT code, with a search for lower electronic states, 2 runs (90 to 95 atoms): 119 to 159 s each on 16 vCPUs (AMD EPYC).", "optB88-vdW single point on a slab in our DFT code, with a search for lower electronic states, 2 runs (90 to 95 atoms): 33 to 124 s each on 16 vCPUs (AMD EPYC).", "RPBE single point on a slab in our DFT code, with a search for lower electronic states, 2 runs (90 to 95 atoms): 44 to 55 s each on 16 vCPUs (AMD EPYC).", "searches for saddles and their ends with a learned potential, and not DFT (95 atoms): 11 s on one shared H100.", "rev-vdW-DF2 force constants of an adsorbate by finite differences in our DFT code (95 atoms): 817 s on 16 vCPUs (Intel Xeon)."]}